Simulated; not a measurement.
{"formula": "Sc7Co2Te2", "space_group": "Imm2", "property": "a calculation that gave no result", "of": {"calculation": "the analysis of the shells"}, "method": {"name": "the analysis of the shells, for the crystal as relaxed in r²SCAN", "program": "dft"}, "caution": "The crystal's structure or ground state is in some doubt; see the notes after the results.", "structure": {"cell": {"a": 3.646, "b": 14.533, "c": 8.848}, "sites": [["Sc", "2a", 0, 0, 0], ["Sc", "4d", 0, 0.1361, 0.417], ["Sc", "4d", 0, 0.3134, 0.6262], ["Sc", "4d", 0, 0.3501, 0.2702], ["Co", "4d", 0, 0.2369, 0.9354], ["Te", "2a", 0, 0, 0.6654], ["Te", "2b", 0, 0.5, 0.7638]], "relaxed_in": "r²SCAN", "starting_structure": "a calculated one, made by putting other elements into a structure from the Materials Project or the Crystallography Open Database and relaxing it with the learned potential PET-OMat"}, "ground_state": {"method": "r²SCAN", "program": "dft", "energy_above_hull_meV_per_atom": 30, "magnetic_order": "antiferromagnetic"}, "notes_on_the_results": {"notes": ["The DFT code has no result, since this run didn't finish.", "The remaining notes are on the crystal's structure and ground state.", "DFT often gives a metal weak moments that the real one lacks, so this one's may not be real.", "In its magnetic order, a distortion shifts atoms by up to 0.02 Å, which is averaged out in the structure that is given."]}, "run_times": {"this_calculation": ["r²SCAN single point with density of states, with its SCF unconverged, 2 runs (22 atoms, 10×10×10 k-mesh, 19×19×19 k-mesh for the density of states, spin-polarised): 3.2 to 6.3 h each on 32 vCPUs (AMD EPYC).", "r²SCAN single point with density of states, out of memory (22 atoms, 10×10×10 k-mesh, 19×19×19 k-mesh for the density of states, spin-polarised): 6 s on 32 vCPUs (AMD EPYC).", "Together these used 306 vCPU-hours."]}}